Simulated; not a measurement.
{"formula": "ScMnSi2", "space_group": "Pbam", "property": "magnetic ground state among collinear orders", "method": {"name": "r²SCAN", "program": "dft", "known_error": "On metals of V to Ni other than oxides and halides in our tests, it told rightly whether a magnet has a net moment or is an antiferromagnet in 82 of 96, made strong magnets' net moments 14% too large on average, and gave moments to 13 of 22 that have no magnetic order. Its competing phases and elements may have used one too. Put on one zero, their energies agreed within 0.13 meV per atom in nine of ten, but about one magnetic run in fifty ended in another state."}, "notes": ["The moments are spins alone, and a site's is that within a sphere whose radius is about 0.4 of its atom's shortest bond.", "A label such as Sc2 counts that element's sites, in the structure's order.", "r²SCAN can give a metal moments that are too large, or that the real one lacks, and can choose the wrong order."], "caution": "Some of these results are doubtful; see the notes after them.", "values": {"magnetic_order": "antiferromagnetic", "kind_of_order_is_decided_in_this_method": true, "net_moment_μB_per_formula_unit": 0.0, "site_moments_μB": {"Sc2": [0.05, -0.05], "Mn1": [2.12, -2.12], "Mn2": [2.4, -2.4], "Si3": [0.06, -0.06], "Si4": [0.07, -0.07], "Si5": [0.03, -0.03]}, "list_of_orders": [{"order": "the ground state's order (spins opposed in none of the Mn1–Mn2 pairs at 2.61 Å, all of the Mn1–Mn1 pairs at 3.80 Å, none of the Mn2–Mn2 pairs at 3.90 Å and all of the Mn1–Mn2 pairs at 4.53 Å)", "energy_meV_per_magnetic_atom": -70}, {"order": "spins opposed in none of the Mn1–Mn2 pairs at 2.61 Å, all of the Mn1–Mn1 pairs at 3.80 Å, none of the Mn2–Mn2 pairs at 3.90 Å and half of the Mn1–Mn2 pairs at 4.53 Å", "energy_meV_per_magnetic_atom": -44}, {"order": "spins opposed in none of the Mn1–Mn2 pairs at 2.61 Å, all of the Mn1–Mn1 pairs at 3.80 Å, all of the Mn2–Mn2 pairs at 3.90 Å and all of the Mn1–Mn2 pairs at 4.53 Å", "energy_meV_per_magnetic_atom": -31}, {"order": "parallel spins", "energy_meV_per_magnetic_atom": 0}, {"order": "spins opposed in all of the Mn1–Mn2 pairs at 2.61 Å, all of the Mn1–Mn1 pairs at 3.80 Å, all of the Mn2–Mn2 pairs at 3.90 Å and all of the Mn1–Mn2 pairs at 4.53 Å", "energy_meV_per_magnetic_atom": 79}]}, "structure": {"cell": {"a": 9.161, "b": 9.865, "c": 7.885}, "sites": [["Sc", "4g", 0.1657, 0.1772, 0], ["Sc", "8i", 0.174, 0.4514, 0.2466], ["Mn", "4e", 0, 0, 0.2411], ["Mn", "8i", 0.0832, 0.7471, 0.2529], ["Si", "4g", 0.0397, 0.6186, 0], ["Si", "4g", 0.1278, 0.8892, 0], ["Si", "4h", 0.0402, 0.6165, 0.5], ["Si", "4h", 0.1023, 0.9035, 0.5], ["Si", "8i", 0.1624, 0.1785, 0.3493]], "relaxed_in": "r²SCAN", "starting_structure": "a calculated one from the Materials Project"}, "ground_state": {"method": "r²SCAN", "program": "dft", "energy_above_hull_meV_per_atom": 7}, "notes_on_the_results": {"notes": ["By their coarse meshes of k-points, the list's energies can be several meV off.", "Spins are parallel out to 2.61 Å, and opposed in all of the Mn1–Mn1 pairs at 3.80 Å and in none of the Mn2–Mn2 pairs at 3.90 Å.", "This is the lowest state found from 74 collinear starts. The list's distances and energies, per Mn, are from rougher runs with fewer k-points, on one structure close to the final one. With the two compared states relaxed and with the full k-points, this state lies 59 meV per Mn below parallel spins. The list leaves out further states, from −19.7 up."]}}